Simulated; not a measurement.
{"material": "amorphous SiO₂/largely crystalline HfO₂ with an oxide layer of 75% Be and 25% In", "family": "dipole layers between amorphous silica and largely crystalline hafnia", "design": {"dopant": "In", "codopant": "Be", "share": 75}, "added_cations_1e14_per_cm2": {"Be": 5.44, "In": 1.81}, "method": "Learned potentials made this structure. NEP89 quenched the two films, and PET-MAD relaxed them, and then, with every mass set to 25 u, melted the middle of the stack at 5000 K, held it at 3200 K for 4.5 ps, cooled it to 1400 K in 9 ps and then to 100 K, and relaxed it. r²SCAN at 500 eV (PAW, Γ point, dipole correction) then relaxed it for up to 12 steps, towards 0.12 eV/Å. Atoms tagged 0 stayed where the potentials put them, and those tagged 2 moved as one body. The undoped stacks' and crystalline oxides' values were calculated beforehand in the DFT code, with the same PAW files. A threshold shift is the vacuum step of a blank, which is the same stack with a layer of HfO₂, less this stack's.", "check_against_measurements": "This method missed its check: for six elements, differences between mean shifts were 0.32 V off, where 0.25 was allowed and predicting no change gives 0.44. That supports a large change's direction, and not its size. The other quantities are unchecked. No measured shift was compared for Be. No measured shift was compared for In.", "limits": "There is no silicon channel, gate metal or fixed charge, and the layer was put at the interface by hand. The potentials have no explicit long-range electrostatics. PET-MAD's energies favour large dipoles more than r²SCAN's do, so it probably exaggerates differences between layers. The slab's free faces can set its gap. The melt's height is fixed by an assumed volume for each oxide, which the added thickness mostly repeats.", "note": "This is one small glass. Its step scatters from glass to glass by 0.6 to 1.2 V, depending on the layer, so only the mean of many is a prediction. A state's shares are as the DFT code divides it among the atoms, and another division would give other shares.", "zero_of_the_shifts": "The blank only adds HfO₂ to HfO₂, which should shift nothing, yet its vacuum step lies 0.26 ± 0.05 V from that of the stack with no layer, for an unknown cause. So the zero of these shifts is unsure by about that much, and those from the blank were mostly more negative than the measured ones.", "threshold_shift_of_all_cells_V": {"mean": 0.143, "standard_error": 0.076, "cells": 128, "mean_from_the_stack_with_no_layer": 0.407}, "r2SCAN": {"vacuum_step_hafnia_less_silica_eV": -0.392, "slab_gap_eV": 3.179, "highest_filled_state_shares": {"Si": 0.0, "O": 0.95, "Hf": 0.03, "Be": 0.01, "In": 0.01}, "lowest_empty_state_shares": {"Si": 0.04, "O": 0.55, "Hf": 0.07, "Be": 0.01, "In": 0.33}, "threshold_shift_V": -1.46, "largest_force_left_eV_per_angstrom": 0.103, "dopants": {"Be": {"effective_coordination_number": 3.34, "oxygen_bond_angstrom": 1.595, "share_of_its_oxygens_on_Si": 0.11, "share_of_its_oxygens_on_Hf": 0.89}, "In": {"effective_coordination_number": 4.82, "oxygen_bond_angstrom": 2.13, "share_of_its_oxygens_on_Si": 0.3, "share_of_its_oxygens_on_Hf": 0.9}}, "Si_O_Si_bridges": 45, "oxygens_on_one_Si": 6, "O_O_bonds": 0}, "structure_from_the_learned_potentials": {"cell_angstrom": [10.5, 10.5, 28.0], "elements": "Si Si Si O O O O O Si O O O O O O O O O Si O Si O O O Si O O O O O Si O Si O O Si Si O Si Si Si O O O Si O O O Si O O Si O Si Si O O O O O O O O Si O O O Si Si O Si Si Hf O O Hf Hf O Hf O O O O O O Hf O Hf O Hf Hf O O Hf Hf O O O O Hf O O Hf O O O O Hf Hf Hf O Hf O O O O O Hf O O O O O Hf O Hf Hf O Hf O O O Hf O Hf O O O O O Hf O O O Be O O O Be O O Be Be Be Be O In In O O O", "tags": "10100011001001011011010010101011010110001111011001101101000110010101100012212221222112122222121212221112112111221111212111212122111122222121112111111111111111111", "positions_angstrom": [[5.102, 7.884, 13.173], [5.356, 6.507, 5.928], [5.53, 1.59, 9.237], [4.18, 5.397, 5.767], [1.628, 4.806, 5.696], [1.114, 8.47, 7.862], [4.785, 2.477, 10.344], [4.813, 3.876, 12.505], [8.049, 5.33, 6.14], [6.78, 2.412, 8.593], [1.016, 2.019, 13.279], [6.089, 2.103, 6.076], [2.906, 4.525, 7.992], [3.438, 1.587, 12.46], [0.042, 10.028, 6.064], [7.969, 9.376, 10.808], [4.759, 6.564, 12.274], [6.75, 5.894, 5.335], [2.838, 5.591, 9.192], [5.742, 9.11, 12.139], [1.043, 8.726, 6.27], [5.684, 8.07, 9.753], [2.514, 9.02, 5.711], [9.442, 9.755, 8.396], [0.393, 1.674, 9.676], [4.476, 9.098, 7.614], [3.7, 8.483, 13.664], [7.927, 3.803, 6.649], [1.766, 10.069, 13.051], [8.487, 1.21, 6.845], [0.206, 4.733, 10.393], [1.545, 1.053, 10.712], [0.017, 8.71, 9.02], [0.095, 5.192, 11.933], [3.513, 2.834, 6.055], [1.931, 1.032, 12.31], [9.376, 10.194, 11.103], [0.571, 7.324, 5.61], [4.574, 1.642, 6.428], [4.758, 7.742, 8.448], [4.802, 2.318, 11.956], [9.478, 1.124, 10.276], [5.91, 0.149, 9.868], [6.045, 1.418, 12.357], [0.358, 5.767, 6.049], [0.615, 3.241, 9.991], [0.169, 9.302, 10.53], [5.62, 6.753, 7.511], [9.351, 6.058, 8.575], [1.385, 5.728, 9.873], [9.233, 4.946, 9.729], [4.083, 9.208, 6.034], [3.775, 5.108, 10.418], [1.088, 5.804, 13.056], [9.804, 0.37, 7.268], [9.65, 7.405, 9.34], [4.896, 7.964, 5.309], [0.142, 5.61, 7.67], [4.504, 1.344, 8.032], [1.801, 8.661, 15.425], [2.582, 5.092, 12.9], [0.369, 1.413, 7.972], [4.37, 0.25, 5.61], [3.986, 5.177, 12.007], [9.456, 5.36, 5.314], [9.506, 0.013, 12.66], [3.315, 7.041, 8.615], [2.106, 8.669, 13.834], [6.374, 9.292, 10.574], [8.207, 6.273, 7.461], [3.06, 4.377, 6.368], [7.349, 2.369, 7.057], [6.83, 1.05, 15.668], [9.935, 5.194, 22.635], [6.438, 8.001, 22.69], [10.233, 8.499, 16.582], [1.188, 9.152, 22.259], [9.937, 10.444, 22.636], [8.185, 3.902, 22.264], [5.391, 1.754, 17.121], [1.187, 7.682, 20.869], [1.185, 5.158, 20.677], [2.935, 5.194, 22.63], [0.332, 3.167, 18.382], [6.009, 7.388, 14.383], [2.937, 1.318, 21.16], [0.193, 2.236, 15.941], [8.188, 9.151, 22.263], [6.433, 2.752, 22.691], [6.436, 1.315, 21.166], [1.186, 3.902, 22.258], [8.184, 2.431, 20.877], [9.446, 7.368, 15.186], [2.937, 6.568, 21.16], [8.034, 5.277, 18.494], [4.695, 10.408, 20.678], [0.423, 5.092, 14.371], [2.937, 8.004, 22.686], [4.692, 5.158, 20.679], [4.687, 3.902, 22.261], [3.024, 1.072, 18.906], [6.343, 9.167, 19.156], [2.116, 2.5, 17.689], [8.187, 7.681, 20.874], [6.779, 10.011, 16.961], [1.317, 7.399, 13.118], [8.185, 5.155, 20.68], [2.704, 7.887, 17.315], [9.073, 5.498, 15.342], [1.127, 5.213, 18.412], [4.689, 7.682, 20.872], [9.934, 1.316, 21.163], [4.717, 4.311, 16.497], [3.071, 3.865, 18.785], [2.881, 6.486, 18.902], [6.386, 6.455, 19.015], [8.186, 10.406, 20.681], [8.153, 10.434, 18.553], [6.436, 5.192, 22.637], [10.04, 0.526, 19.001], [8.695, 8.574, 17.865], [3.128, 2.26, 15.879], [1.185, 10.407, 20.676], [9.901, 1.051, 14.358], [9.94, 8.004, 22.686], [4.882, 0.199, 18.528], [4.69, 9.152, 22.261], [1.184, 2.431, 20.869], [4.655, 5.085, 18.408], [4.291, 9.172, 17.438], [6.565, 1.256, 19.147], [9.853, 6.046, 19.053], [6.438, 6.566, 21.164], [4.687, 2.433, 20.871], [9.936, 6.567, 21.162], [6.437, 10.442, 22.639], [2.938, 10.445, 22.629], [5.846, 2.692, 14.889], [2.934, 2.754, 22.684], [7.46, 6.301, 16.72], [6.316, 8.07, 17.539], [1.814, 4.393, 16.696], [9.937, 2.754, 22.688], [1.339, 9.206, 18.055], [7.146, 3.228, 14.296], [8.229, 2.086, 14.427], [0.959, 6.811, 17.086], [4.67, 6.77, 17.032], [6.02, 0.059, 13.009], [9.626, 10.177, 15.675], [9.127, 4.345, 16.961], [0.818, 10.172, 19.138], [9.709, 2.792, 17.187], [4.682, 2.781, 16.013], [6.715, 2.412, 18.047], [6.511, 3.911, 18.488], [1.68, 3.386, 14.876], [5.827, 5.628, 15.415], [6.219, 10.248, 14.41], [7.501, 4.735, 14.353], [8.169, 1.845, 17.344]]}, "structure_after_r2SCAN": {"cell_angstrom": [10.5, 10.5, 28.0], "elements": "Si Si Si O O O O O Si O O O O O O O O O Si O Si O O O Si O O O O O Si O Si O O Si Si O Si Si Si O O O Si O O O Si O O Si O Si Si O O O O O O O O Si O O O Si Si O Si Si Hf O O Hf Hf O Hf O O O O O O Hf O Hf O Hf Hf O O Hf Hf O O O O Hf O O Hf O O O O Hf Hf Hf O Hf O O O O O Hf O O O O O Hf O Hf Hf O Hf O O O Hf O Hf O O O O O Hf O O O Be O O O Be O O Be Be Be Be O In In O O O", "tags": "10100011001001011011010010101011010110001111011001101101000110010101100012212221222112122222121212221112112111221111212111212122111122222121112111111111111111111", "positions_angstrom": [[5.208, 7.871, 13.104], [5.356, 6.507, 5.928], [5.542, 1.576, 9.23], [4.18, 5.397, 5.767], [1.628, 4.806, 5.696], [1.114, 8.47, 7.862], [4.808, 2.454, 10.337], [4.876, 3.854, 12.469], [8.049, 5.33, 6.14], [6.78, 2.412, 8.593], [1.143, 2.058, 13.21], [6.089, 2.103, 6.076], [2.906, 4.525, 7.992], [3.554, 1.513, 12.438], [0.042, 10.028, 6.064], [8.029, 9.396, 10.758], [4.91, 6.529, 12.214], [6.75, 5.894, 5.335], [2.861, 5.586, 9.194], [5.86, 9.105, 12.105], [1.043, 8.726, 6.27], [5.712, 8.074, 9.73], [2.514, 9.02, 5.711], [9.442, 9.755, 8.396], [0.443, 1.682, 9.67], [4.476, 9.098, 7.614], [3.786, 8.488, 13.482], [7.927, 3.803, 6.649], [1.815, 10.078, 13.016], [8.487, 1.21, 6.845], [0.235, 4.739, 10.395], [1.624, 1.059, 10.671], [0.017, 8.71, 9.02], [0.149, 5.217, 11.928], [3.513, 2.834, 6.055], [2.026, 1.031, 12.27], [9.427, 10.208, 11.1], [0.571, 7.324, 5.61], [4.574, 1.642, 6.428], [4.758, 7.742, 8.448], [4.893, 2.292, 11.946], [9.534, 1.136, 10.273], [5.953, 0.132, 9.814], [6.162, 1.409, 12.295], [0.358, 5.767, 6.049], [0.649, 3.252, 9.981], [0.214, 9.311, 10.512], [5.62, 6.753, 7.511], [9.351, 6.058, 8.575], [1.411, 5.733, 9.865], [9.257, 4.949, 9.732], [4.083, 9.208, 6.034], [3.842, 5.105, 10.375], [1.182, 5.823, 13.028], [9.804, 0.37, 7.268], [9.648, 7.408, 9.334], [4.896, 7.964, 5.309], [0.142, 5.61, 7.67], [4.504, 1.344, 8.032], [2.009, 8.656, 15.366], [2.677, 5.13, 12.834], [0.369, 1.413, 7.972], [4.37, 0.25, 5.61], [4.087, 5.172, 11.962], [9.456, 5.36, 5.314], [9.57, 0.033, 12.645], [3.315, 7.041, 8.615], [2.214, 8.674, 13.766], [6.436, 9.292, 10.536], [8.207, 6.273, 7.461], [3.06, 4.377, 6.368], [7.349, 2.369, 7.057], [6.977, 1.072, 15.61], [10.16, 5.219, 22.579], [6.663, 8.026, 22.634], [10.452, 8.521, 16.557], [1.413, 9.177, 22.203], [10.162, 10.469, 22.58], [8.41, 3.926, 22.208], [5.588, 1.782, 17.073], [1.412, 7.707, 20.813], [1.41, 5.182, 20.621], [3.16, 5.219, 22.574], [0.532, 3.203, 18.324], [6.091, 7.41, 14.338], [3.162, 1.343, 21.104], [0.357, 2.279, 15.871], [8.413, 9.176, 22.208], [6.658, 2.776, 22.635], [6.66, 1.34, 21.11], [1.411, 3.927, 22.202], [8.409, 2.455, 20.821], [9.66, 7.386, 15.17], [3.162, 6.593, 21.104], [8.241, 5.304, 18.443], [4.92, 10.432, 20.622], [0.56, 5.101, 14.349], [3.162, 8.029, 22.63], [4.917, 5.183, 20.623], [4.912, 3.927, 22.205], [3.235, 1.09, 18.853], [6.568, 9.203, 19.113], [2.317, 2.522, 17.654], [8.412, 7.706, 20.818], [6.995, 10.044, 16.911], [1.391, 7.42, 13.062], [8.41, 5.18, 20.624], [2.927, 7.905, 17.265], [9.198, 5.536, 15.296], [1.335, 5.245, 18.362], [4.914, 7.707, 20.816], [10.159, 1.341, 21.107], [4.902, 4.32, 16.47], [3.279, 3.874, 18.741], [3.108, 6.504, 18.85], [6.609, 6.49, 18.96], [8.41, 10.43, 20.625], [8.373, 10.466, 18.499], [6.661, 5.217, 22.582], [10.274, 0.54, 18.922], [8.897, 8.599, 17.802], [3.311, 2.278, 15.829], [1.41, 10.432, 20.62], [10.066, 1.093, 14.322], [10.164, 8.028, 22.631], [5.095, 0.224, 18.486], [4.915, 9.177, 22.205], [1.409, 2.456, 20.813], [4.858, 5.104, 18.374], [4.514, 9.194, 17.406], [6.781, 1.285, 19.088], [10.06, 6.082, 18.988], [6.663, 6.59, 21.108], [4.912, 2.457, 20.815], [10.16, 6.592, 21.106], [6.662, 10.467, 22.583], [3.163, 10.469, 22.573], [5.993, 2.719, 14.817], [3.159, 2.779, 22.628], [7.642, 6.32, 16.648], [6.52, 8.109, 17.502], [2.027, 4.424, 16.649], [10.162, 2.778, 22.632], [1.576, 9.232, 18.01], [7.305, 3.247, 14.242], [8.377, 2.094, 14.373], [1.191, 6.842, 17.049], [4.875, 6.784, 16.984], [6.143, 0.06, 12.973], [9.88, 10.198, 15.623], [9.324, 4.38, 16.901], [1.056, 10.2, 19.087], [9.903, 2.829, 17.127], [4.857, 2.803, 15.971], [6.934, 2.436, 17.992], [6.725, 3.935, 18.432], [1.85, 3.418, 14.845], [5.982, 5.643, 15.368], [6.287, 10.274, 14.385], [7.648, 4.755, 14.278], [8.373, 1.881, 17.287]]}, "run_times": ["melt and quench of 2 cells with the learned potential PET-MAD, 64 runs (161 atoms): 4,097 to 6,039 s each on 4 vCPUs (AMD EPYC).", "r²SCAN relaxation, 128 runs (161 atoms): 120 to 942 s each on 16 vCPUs (AMD EPYC, Intel Xeon).", "HSE06 single point, 4 runs (161 atoms): 430 to 622 s each on 16 vCPUs (AMD EPYC)."]}